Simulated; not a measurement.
{"formula": "KBrCl", "space_group": "C2/m", "property": "relaxed structure and formation energy", "method": {"name": "r²SCAN+rVV10", "program": "dft"}, "notes": ["A learned potential took the relaxation's first steps, and DFT finished it. No distortion of lower symmetry was looked for, except any that an order of spins or orbitals brings, so the crystal may be unstable against one.", "The hull is built from a list of measured and predicted phases of these elements, in the same method. Most of those were relaxed by a learned potential and then loosely by DFT, which in a few left the potential's cell as it was.", "The formation energy is relative to bcc K, solid Br₂ and Cl₂ molecules.", "Our list of phases has no other structure of this formula, so none was compared.", "The gap of a halide in r²SCAN+rVV10 is typically 25 to 35% too narrow, by our tests."], "structure": {"cell": {"a": 20.871, "b": 4.337, "c": 4.351, "beta": 92.08}, "sites": [["K", "4i", 0.165, 0, 0.2319], ["Br", "4i", 0.4464, 0, 0.0919], ["Cl", "4i", 0.3149, 0, 0.2712]], "relaxed_in": "r²SCAN+rVV10", "before_relaxation": {"source": "a calculated one from the Alexandria database", "space_group": "C2/m", "cell": {"a": 21.318, "b": 4.424, "c": 4.552, "beta": 91.27}, "sites": [["K", "4i", 0.1663, 0, 0.2375], ["Br", "4i", 0.4466, 0, 0.0866], ["Cl", "4i", 0.3173, 0, 0.2671]]}}, "values": {"formation_energy_eV_per_atom": -1.522, "energy_above_hull_meV_per_atom": 16, "cohesive_energy_eV_per_atom": 2.76, "band_gap_eV": 2.68, "gap_is_direct": true, "least_direct_gap_eV": 2.68, "density_g_per_cm3": 2.61, "volume_Å3_per_atom": 32.8, "magnetic_order": "none", "dimensions_of_bonding": 3, "is_polar": false, "nearest_neighbours_Å": {"Br–Br": 2.4, "Br–Cl": 2.88, "K–Cl": 3.08}, "neighbours": {"K": "5 Cl (2 at 3.08, 2 at 3.12 and 1 at 3.13 Å) and 2 Br at 3.44 Å", "Br": "1 Br at 2.40 Å, 1 Cl at 2.88 Å (Br–Br–Cl 176°) and 2 K at 3.44 Å", "Cl": "1 Br at 2.88 Å and 5 K (2 at 3.08, 2 at 3.12 and 1 at 3.13 Å)"}, "lowest_mixture_of_other_formulas": [{"formula": "KBr2Cl", "space_group": "Pnma", "share_of_atoms": 0.667, "formation_energy_eV_per_atom": -1.162, "structure_is_from": "our own calculations"}, {"formula": "KCl", "space_group": "Fm-3m", "share_of_atoms": 0.333, "formation_energy_eV_per_atom": -2.288, "structure_is_from": "the Materials Project"}], "energy_above_that_mixture_meV_per_atom": 16}, "notes_on_the_results": {"notes": ["The relaxed crystal is itself among the listed phases, one from Alexandria.", "No moments survive from a start with parallel spins.", "The band gap is direct, at the zone-boundary point k = (1, 0, 0). Here k is in the reciprocal axes of the conventional cell."], "on_the_method": {"known_error": "On compounds with a large volume per atom in our tests, it missed measured formation enthalpies by 0.06 eV per atom and volumes by 1.7% on average. Its competing phases and elements may have used any of our builds. Put on one zero, their energies agreed within 0.13 meV per atom in nine of ten, but about one magnetic run in fifty ended in another state."}}, "run_times": {"relaxation_and_ground_state": ["The learned potential PET-MAD, first guess at the structure, which DFT may not use (6 atoms): 10 s on 4 vCPUs (Intel Xeon).", "r²SCAN+rVV10 single point, 2 runs (6 atoms): 8 s (48 k-points, spin-polarised) and 8 s (200 k-points) on 4 vCPUs (AMD EPYC).", "r²SCAN+rVV10 relaxation (6 atoms, 48 k-points, 7 steps): 17 s on 4 vCPUs (Intel Xeon).", "r²SCAN+rVV10 single point with band energies, 2 runs (6 atoms, 60 k-points): 5 s (bands at 16 k-points) and 8 s (bands at 99 k-points) on 4 vCPUs (AMD EPYC).", "Together these used 3.7 vCPU-minutes."]}}